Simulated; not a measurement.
{"formula": "Cs2GeCl6", "space_group": "Fm-3m", "property": "quasiparticle band gap", "method": {"name": "G₀W₀ from r²SCAN, without phonons or spin–orbit coupling, but for the values that name the coupling", "program": "dft", "known_error": "In our tests on 44 semiconductors without heavy atoms, none an oxide, G₀W₀ from r²SCAN missed the measured band gap by 0.15 eV on average, and was more often too wide."}, "notes": ["For the gap with spin–orbit coupling, each band edge is moved as the coupling moves it in r²SCAN.", "Excitons absorb light below this gap: in our calculations on halides by 0.1 eV in a network with a narrow gap, as in PbI₂, and by 0.5 to 2.3 eV where the gap is wide or the complexes are separate, as in NaCl, LiF and Cs₂TiBr₆.", "The DFT code gives the quasiparticle levels, and our own scripts extrapolate them in plane waves and k-points and interpolate them onto a denser mesh of k-points.", "Coordinates of k are in the reciprocal axes of the conventional cell."], "caution": "Some of these results are doubtful; see the notes after them.", "structure": {"cell": {"a": 10.147}, "sites": [["Cs", "8c", 0.25, 0.25, 0.25], ["Ge", "4a", 0, 0, 0], ["Cl", "24e", 0.2281, 0, 0]], "relaxed_in": "r²SCAN+rVV10", "starting_structure": "a measured one from the Crystallography Open Database"}, "values": {"band_gap_eV": 5.02, "gap_type": "direct, or nearly so", "valence_top_at": "Γ", "conduction_bottom_at": "Γ", "least_direct_gap_eV": 5.02, "numerical_error_eV": 0.05, "quasiparticle_weight_at_valence_top": 0.79, "quasiparticle_weight_at_conduction_bottom": 0.83, "gap_between_the_same_states_in_r²SCAN_eV": 2.55, "gap_between_the_same_states_with_bare_exchange_eV": 10.5, "band_gap_with_spin_orbit_eV": 5.0, "least_direct_gap_with_spin_orbit_eV": 5.0}, "ground_state": {"method": "r²SCAN+rVV10", "program": "dft", "energy_above_hull_meV_per_atom": 0, "band_gap_eV": 2.52, "magnetic_order": "none"}, "notes_on_the_results": {"notes": ["G₀W₀ starts from r²SCAN without rVV10, whose gap on this structure is 2.55 eV.", "Other k-points, in another valley or along a flat band, lie so near an edge in energy that whether the gap is direct is too close to tell. Taken at face value, the valence band is 0.01 eV lower at a point near k = (0.67, 0, 0) than at Γ.", "On 16 k-points, with the screening and the empty bands cut off at 100 eV, G₀W₀'s gap is an unconverged 4.94 eV. Extrapolating the mesh, from 8 and 16 points, changes that by 0.00 eV. Extrapolating the basis, by runs with harder PAW files and cutoffs of up to 260 eV on a coarser mesh, and by a remainder that is fitted to higher cutoffs in small cells, changes it by +0.09 eV. The numerical error is about ±0.05 eV, mostly from the basis."]}, "run_times": {"this_property": ["G₀W₀@r²SCAN quasiparticle energies with their ground state, 5 runs (9 atoms): from 19 s (4 k-points, 630 bands, 100 eV screening cutoff) to 95 s (4 k-points, 1,294 bands, 165 eV screening cutoff) on 4 vCPUs (Intel Xeon), summing to 3.8 min.", "G₀W₀@r²SCAN quasiparticle energies with their ground state (9 atoms, 4 k-points, 2,524 bands, 260 eV screening cutoff): 45 s on 16 vCPUs (Intel Xeon).", "r²SCAN+rVV10 single point with band energies (9 atoms, 4×4×4 k-mesh, bands at 1 k-point): 6 s on 4 vCPUs (Intel Xeon 6975P-C).", "r²SCAN single point, 2 runs (9 atoms): 6 s (4×4×4 k-mesh) and 7 s (6×6×6 k-mesh) on 4 vCPUs (AMD EPYC).", "r²SCAN single point with band energies, 2 runs (9 atoms, 4×4×4 k-mesh): 6 s (bands at 20 k-points) and 6 s (bands at 2 k-points) on 4 vCPUs (AMD EPYC).", "r²SCAN+SOC single point with band energies (9 atoms, 4×4×4 k-mesh, with a search for the band edges over many further k-points): 13 s on 4 vCPUs (Intel Xeon 6975P-C).", "Together these used 30 vCPU-minutes."]}}